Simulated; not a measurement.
{"formula": "K2LiTmCl6", "space_group": "P2_1/c", "property": "effective masses", "method": {"name": "r²SCAN+rVV10 without spin–orbit coupling or phonons, as the bare bands' conductivity masses, averaged over each edge's carriers at 300 K", "program": "Our DFT code and BoltzTraP2 26.3.1"}, "notes": ["A carrier's mass is the harmonic mean over directions.", "The distance to the next band is the least at one k-point, among the states within 0.1 eV of the edge.", "Real 4f levels, which are left out, can lie within the gap, and then take the place of a band edge.", "Spin–orbit coupling splits a degenerate valence top, and can make the holes' density-of-states mass lighter.", "Coordinates of k are in the reciprocal axes of the conventional cell.", "The remaining notes are on the crystal's structure and ground state.", "Tm is calculated as trivalent, with its 4f electrons held in the core, so their moment and levels are left out. Its PAW file is pslibrary's, regenerated with an added f projector that was set by agreement with VASP.", "Tm's empty 4f level may really lie below the conduction band, and narrow the gap.", "The gap in r²SCAN+rVV10 is usually too narrow, unless a real 4f level lies inside it."], "caution": "Some of these results are doubtful; see the notes after them.", "structure": {"cell": {"a": 6.995, "b": 7.214, "c": 12.173, "beta": 124.74}, "sites": [["K", "4e", 0.232, 0.0602, 0.7489], ["Li", "2a", 0, 0, 0], ["Tm", "2d", 0.5, 0, 0.5], ["Cl", "4e", 0.1619, 0.2039, 0.4604], ["Cl", "4e", 0.2604, 0.7041, 0.4621], ["Cl", "4e", 0.3239, 0.012, 0.2476]], "relaxed_in": "r²SCAN+rVV10", "starting_structure": "a calculated one from the Alexandria database"}, "values": {"electron_mass_mₑ": 5.5, "electron_masses_by_direction_mₑ": {"at 16° from the normal to the ab plane": 4.4, "along b": 4.5, "at 16° from a": 11}, "electron_density_of_states_mass_mₑ": 6.4, "effective_density_of_conduction_states_at_300_K_per_cm3": 4.1e+20, "conduction_bottom_at": "Γ", "distance_to_the_next_conduction_band_eV": 0.0, "hole_mass_mₑ": 5.1, "hole_masses_by_direction_mₑ": {"at 6° from the normal to the ab plane": 4.0, "at 6° from a": 5.9, "along b": 6.0}, "hole_density_of_states_mass_mₑ": 12, "effective_density_of_valence_states_at_300_K_per_cm3": 1.1e+21, "valence_top_at": "zone-boundary point k = (0.5, 0.5, −0.5)", "distance_to_the_next_valence_band_eV": 0.0}, "ground_state": {"method": "r²SCAN+rVV10", "program": "our DFT code", "energy_above_hull_meV_per_atom": 6, "magnetic_order_without_4f_moments": "none"}, "notes_on_the_results": {"notes": ["The valence band comes within 0.02 eV of its top at Γ too.", "Two bands meet at the valence top, to within 5 meV."], "on_the_method": {"known_error": "We have no test on bands as narrow as its electrons' and holes', whose masses depend strongly on the functional, and whose real carriers often hop as small polarons."}}, "run_times": {"this_property": ["Our DFT code, r²SCAN+rVV10 single point with band energies, 5 runs (20 atoms, 24 k-points): from 12 s (bands at 33 k-points) to 48 s (bands at 320 k-points) on 16 vCPUs (Intel Xeon), summing to 3.0 min.", "Our DFT code, r²SCAN+rVV10 single point with band energies (20 atoms, 24 k-points, bands at 1 k-point): 25 s on 4 vCPUs (Intel Xeon).", "BoltzTraP2, band interpolation and Boltzmann transport (20 atoms, 19 bands, 484 irreducible k-points): 8 s on 4 vCPUs (AMD EPYC).", "Together these used 50 vCPU-minutes."]}}